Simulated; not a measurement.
{"material": "Si₀.₅Ge₀.₅/Si₀.₂₈₁₂₅Ge₀.₇₁₈₇₅ on Si₀.₅Ge₀.₅(001)", "family": "junctions of silicon, germanium and tin", "design": {"substrate": "Si0.5Ge0.5", "face": "001", "first": "Si0.5Ge0.5", "second": "Si0.28125Ge0.71875"}, "junction": "Si₀.₅Ge₀.₅/Si₀.₂₈₁₂₅Ge₀.₇₁₈₇₅ on Si₀.₅Ge₀.₅(001)", "substrate": "Si0.5Ge0.5", "face": "001", "method": "VASP. Each layer is strained to the substrate's lattice and relaxed in r²SCAN+rVV10. Its band edges are HSE06's, plus the shift that spin–orbit coupling gives the valence edge in r²SCAN. A superlattice of the two, relaxed in r²SCAN, lines them up. An alloy's conduction edge is the centre of its lowest unfolded valley. Its valence edge comes from the centre of its cell's three top levels, split again by the standard three-band formula, with its parents' calculated splitting under this strain and the cell's own strength of spin–orbit coupling.", "check_against_measurements": {"summary": "Against 19 measured junctions on (001), the barrier for holes missed by 0.10 eV on average, which passed narrowly. Most were measured by only one laboratory each, 17 have pure silicon as one side, and only three differ in tin, by up to 10%. The four barriers for electrons all join silicon to alloys with at most 35% germanium, so those in germanium-rich or tin alloys are unchecked, as are junctions of germanium with its tin alloys, the (110) face and the gaps.", "properties": {"barrier for holes": {"bar": "met", "least_change_taken_as_resolved": "0.2 eV"}, "barrier for electrons": {"bar": "missed, with only four measured junctions against the six needed, though those were 0.05 eV off on average", "least_change_taken_as_resolved": "0.2 eV"}}}, "limits": "The atoms are at rest and the interfaces abrupt. Each layer is taken as coherent and uniform, whether or not it could be grown so. This method's gaps are mostly too small, by up to about 0.3 eV in cubic III–V compounds, 0.5 in cubic II–VI ones and 0.9 in ZnO, so it can close a narrow gap that is really open. Against the centre of the top levels in cells of 256 atoms, in r²SCAN without spin–orbit coupling, an alloy's valence edge was mostly within 0.04 eV, but up to 0.12 too low in alloys of very unlike anions, whose highest, partly localised level lay up to 0.18 above it. The small cell also mixes the valleys, so the conduction edge can lie 0.3 eV above the cell's lowest level, and is then uncertain by about 0.1.", "definition": "A barrier is the step in energy that a carrier meets in passing from the first layer into the second, as the mean of the superlattice's two interfaces. For electrons it is the second layer's conduction edge less the first's, and for holes the first layer's valence edge less the second's.", "barriers_eV": {"HSE06": {"electrons": 0.133, "holes": -0.214}, "HSE06 with spin–orbit coupling": {"electrons": 0.133, "holes": -0.231}}, "alignment_as_calculated": "of type II, with electrons in the first layer and holes in the second, whose edges lie 0.74 eV apart, though its smaller barrier is near enough to zero for the method's error to change the type", "first_layer": {"material": "Si0.5Ge0.5", "cell": "one special quasirandom structure of 32 atoms", "unstrained_a_by_Vegards_law_A": 5.541, "mean_strain_in_plane_percent": 0.0, "strain_along_growth_axis_percent": -0.26, "mean_tensile_stress_in_plane_GPa": 0.2, "mean_bond_lengths_A": {"Ge–Ge": 2.439, "Si–Ge": 2.396, "Si–Si": 2.359}, "band_gap_eV": {"HSE06": 1.027, "HSE06 with spin–orbit coupling": 0.968}, "HSE06_valleys_above_conduction_edge_eV": {"Δ": [0.06, 0.06, 0.0], "X": [0.2, 0.2, 0.13], "L": [0.46, 0.46, 0.46, 0.46], "Γ": [1.49]}, "splitting_of_top_two_valence_bands_from_its_parents_under_this_strain_eV": 0.0, "small_cells_own_highest_level_above_the_valence_edge_eV": 0.003, "structure_before_relaxing": {"cell_A": [[7.836, 0.0, 0.0], [0.0, 7.836, 0.0], [0.0, 0.0, 11.082]], "symbols": ["Ge", "Si", "Ge", "Ge", "Ge", "Ge", "Si", "Ge", "Si", "Si", "Si", "Ge", "Si", "Ge", "Ge", "Ge", "Ge", "Si", "Si", "Si", "Ge", "Ge", "Ge", "Si", "Si", "Si", "Ge", "Si", "Si", "Ge", "Si", "Si"], "positions_A": [[0.0, 0.0, 0.693], [1.959, 0.0, 2.078], [1.959, 1.959, 3.463], [0.0, 1.959, 4.848], [0.0, 0.0, 6.234], [1.959, 0.0, 7.619], [1.959, 1.959, 9.004], [0.0, 1.959, 10.389], [0.0, 3.918, 0.693], [1.959, 3.918, 2.078], [1.959, 5.877, 3.463], [0.0, 5.877, 4.848], [0.0, 3.918, 6.234], [1.959, 3.918, 7.619], [1.959, 5.877, 9.004], [0.0, 5.877, 10.389], [3.918, 0.0, 0.693], [5.877, 0.0, 2.078], [5.877, 1.959, 3.463], [3.918, 1.959, 4.848], [3.918, 0.0, 6.234], [5.877, 0.0, 7.619], [5.877, 1.959, 9.004], [3.918, 1.959, 10.389], [3.918, 3.918, 0.693], [5.877, 3.918, 2.078], [5.877, 5.877, 3.463], [3.918, 5.877, 4.848], [3.918, 3.918, 6.234], [5.877, 3.918, 7.619], [5.877, 5.877, 9.004], [3.918, 5.877, 10.389]]}, "structure_after_relaxing": {"cell_A": [[7.836, 0.0, 0.0], [0.0, 7.836, 0.0], [0.0, 0.0, 11.053]], "symbols": ["Ge", "Si", "Ge", "Ge", "Ge", "Ge", "Si", "Ge", "Si", "Si", "Si", "Ge", "Si", "Ge", "Ge", "Ge", "Ge", "Si", "Si", "Si", "Ge", "Ge", "Ge", "Si", "Si", "Si", "Ge", "Si", "Si", "Ge", "Si", "Si"], "positions_A": [[0.0, -0.0, 0.748], [1.976, -0.028, 2.099], [1.989, 1.974, 3.428], [-0.031, 1.99, 4.814], [-0.0, 0.0, 6.221], [1.977, 0.031, 7.628], [1.989, 1.977, 9.006], [0.031, 1.989, 10.385], [0.0, 3.918, 0.743], [1.973, 3.946, 2.046], [1.99, 5.862, 3.428], [0.031, 5.846, 4.814], [-0.0, 3.918, 6.218], [1.974, 3.888, 7.569], [1.989, 5.86, 9.006], [-0.031, 5.847, 10.385], [3.918, 0.0, 0.689], [5.86, 0.028, 2.099], [5.847, 1.974, 3.428], [3.946, 1.989, 4.813], [3.918, -0.0, 6.162], [5.859, -0.031, 7.628], [5.848, 1.976, 9.006], [3.89, 1.989, 10.383], [3.918, 3.918, 0.689], [5.863, 3.89, 2.046], [5.847, 5.862, 3.428], [3.89, 5.847, 4.813], [3.918, 3.918, 6.164], [5.862, 3.948, 7.569], [5.847, 5.859, 9.006], [3.946, 5.847, 10.383]]}}, "second_layer": {"material": "Si0.28125Ge0.71875", "cell": "one special quasirandom structure of 32 atoms", "unstrained_a_by_Vegards_law_A": 5.589, "mean_strain_in_plane_percent": -0.86, "strain_along_growth_axis_percent": 0.43, "mean_tensile_stress_in_plane_GPa": -1.2, "mean_bond_lengths_A": {"Ge–Ge": 2.432, "Si–Ge": 2.392, "Si–Si": 2.358}, "band_gap_eV": {"HSE06": 0.946, "HSE06 with spin–orbit coupling": 0.87}, "HSE06_valleys_above_conduction_edge_eV": {"Δ": [0.0, 0.0, 0.1], "X": [0.14, 0.1, 0.19], "L": [0.22, 0.23, 0.19, 0.21], "Γ": [0.93]}, "splitting_of_top_two_valence_bands_from_its_parents_under_this_strain_eV": 0.068, "small_cells_own_highest_level_above_the_valence_edge_eV": -0.003, "structure_before_relaxing": {"cell_A": [[7.836, 0.0, 0.0], [0.0, 7.836, 0.0], [0.0, 0.0, 11.269]], "symbols": ["Si", "Si", "Si", "Ge", "Ge", "Si", "Ge", "Ge", "Ge", "Ge", "Ge", "Si", "Ge", "Ge", "Ge", "Si", "Ge", "Si", "Ge", "Ge", "Ge", "Ge", "Ge", "Ge", "Si", "Ge", "Ge", "Ge", "Ge", "Ge", "Ge", "Si"], "positions_A": [[0.0, 0.0, 0.704], [1.959, 0.0, 2.113], [1.959, 1.959, 3.522], [0.0, 1.959, 4.93], [0.0, 0.0, 6.339], [1.959, 0.0, 7.747], [1.959, 1.959, 9.156], [0.0, 1.959, 10.565], [0.0, 3.918, 0.704], [1.959, 3.918, 2.113], [1.959, 5.877, 3.522], [0.0, 5.877, 4.93], [0.0, 3.918, 6.339], [1.959, 3.918, 7.747], [1.959, 5.877, 9.156], [0.0, 5.877, 10.565], [3.918, 0.0, 0.704], [5.877, 0.0, 2.113], [5.877, 1.959, 3.522], [3.918, 1.959, 4.93], [3.918, 0.0, 6.339], [5.877, 0.0, 7.747], [5.877, 1.959, 9.156], [3.918, 1.959, 10.565], [3.918, 3.918, 0.704], [5.877, 3.918, 2.113], [5.877, 5.877, 3.522], [3.918, 5.877, 4.93], [3.918, 3.918, 6.339], [5.877, 3.918, 7.747], [5.877, 5.877, 9.156], [3.918, 5.877, 10.565]]}, "structure_after_relaxing": {"cell_A": [[7.836, 0.0, 0.0], [0.0, 7.836, 0.0], [0.0, 0.0, 11.227]], "symbols": ["Si", "Si", "Si", "Ge", "Ge", "Si", "Ge", "Ge", "Ge", "Ge", "Ge", "Si", "Ge", "Ge", "Ge", "Si", "Ge", "Si", "Ge", "Ge", "Ge", "Ge", "Ge", "Ge", "Si", "Ge", "Ge", "Ge", "Ge", "Ge", "Ge", "Si"], "positions_A": [[0.004, -0.023, 0.729], [1.932, 0.012, 2.1], [1.958, 1.933, 3.464], [0.029, 1.951, 4.878], [0.031, -0.028, 6.315], [1.959, -0.013, 7.73], [1.954, 1.929, 9.11], [0.004, 1.921, 10.552], [0.009, 3.941, 0.679], [1.981, 3.903, 2.1], [1.932, 5.903, 3.498], [0.005, 5.885, 4.9], [0.004, 3.944, 6.28], [1.95, 3.931, 7.73], [1.959, 5.909, 9.162], [0.009, 5.913, 10.557], [3.915, -0.027, 0.735], [5.905, -0.011, 2.079], [5.878, 1.929, 3.468], [3.888, 1.942, 4.877], [3.888, -0.001, 6.339], [5.877, -0.009, 7.725], [5.882, 1.955, 9.132], [3.914, 1.975, 10.551], [3.908, 3.945, 0.687], [5.855, 3.931, 2.077], [5.905, 5.909, 3.503], [3.914, 5.893, 4.9], [3.914, 3.918, 6.303], [5.886, 3.927, 7.724], [5.877, 5.882, 9.185], [3.909, 5.866, 10.557]]}}, "superlattice_before_relaxing": {"cell_A": [[7.836, 0.0, 0.0], [0.0, 7.836, 0.0], [0.0, 0.0, 33.419]], "symbols": ["Ge", "Si", "Ge", "Ge", "Ge", "Ge", "Si", "Ge", "Si", "Si", "Si", "Ge", "Si", "Ge", "Ge", "Ge", "Ge", "Si", "Si", "Si", "Ge", "Ge", "Ge", "Si", "Si", "Si", "Ge", "Si", "Si", "Ge", "Si", "Si", "Ge", "Si", "Ge", "Ge", "Si", "Si", "Si", "Ge", "Ge", "Si", "Si", "Si", "Si", "Si", "Ge", "Si", "Si", "Si", "Si", "Ge", "Ge", "Si", "Ge", "Ge", "Ge", "Ge", "Ge", "Si", "Ge", "Ge", "Ge", "Si", "Ge", "Si", "Ge", "Ge", "Ge", "Ge", "Ge", "Ge", "Si", "Ge", "Ge", "Ge", "Ge", "Ge", "Ge", "Si", "Si", "Si", "Si", "Ge", "Ge", "Ge", "Ge", "Si", "Ge", "Si", "Ge", "Ge", "Si", "Ge", "Ge", "Ge"], "positions_A": [[0.0, 7.836, 0.748], [1.976, 7.808, 2.099], [1.989, 1.974, 3.428], [7.806, 1.99, 4.814], [7.836, 0.0, 6.221], [1.977, 0.031, 7.628], [1.989, 1.977, 9.006], [0.031, 1.989, 10.385], [0.0, 3.918, 0.743], [1.973, 3.946, 2.046], [1.99, 5.862, 3.428], [0.031, 5.846, 4.814], [0.0, 3.918, 6.218], [1.974, 3.888, 7.569], [1.989, 5.86, 9.006], [7.805, 5.847, 10.385], [3.918, 0.0, 0.689], [5.86, 0.028, 2.099], [5.847, 1.974, 3.428], [3.946, 1.989, 4.813], [3.918, 0.0, 6.162], [5.859, 7.806, 7.628], [5.848, 1.976, 9.006], [3.89, 1.989, 10.383], [3.918, 3.918, 0.689], [5.863, 3.89, 2.046], [5.847, 5.862, 3.428], [3.89, 5.847, 4.813], [3.918, 3.918, 6.164], [5.862, 3.948, 7.569], [5.847, 5.859, 9.006], [3.946, 5.847, 10.383], [0.0, 7.836, 11.801], [1.976, 7.808, 13.152], [1.989, 1.974, 14.48], [7.806, 1.99, 15.867], [0.0, 3.918, 11.795], [1.973, 3.946, 13.099], [1.99, 5.862, 14.481], [0.031, 5.846, 15.867], [3.918, 0.0, 11.742], [5.86, 0.028, 13.152], [5.847, 1.974, 14.481], [3.946, 1.989, 15.866], [3.918, 3.918, 11.742], [5.863, 3.89, 13.099], [5.847, 5.862, 14.48], [3.89, 5.847, 15.866], [0.004, 7.813, 17.308], [1.932, 0.012, 18.679], [1.958, 1.933, 20.043], [0.029, 1.951, 21.457], [0.031, 7.808, 22.894], [1.959, 7.824, 24.31], [1.954, 1.929, 25.689], [0.004, 1.921, 27.131], [0.009, 3.941, 17.258], [1.981, 3.903, 18.679], [1.932, 5.903, 20.077], [0.005, 5.885, 21.479], [0.004, 3.944, 22.859], [1.95, 3.931, 24.309], [1.959, 5.909, 25.741], [0.009, 5.913, 27.136], [3.915, 7.809, 17.314], [5.905, 7.825, 18.658], [5.878, 1.929, 20.047], [3.888, 1.942, 21.456], [3.888, 7.835, 22.918], [5.877, 7.827, 24.304], [5.882, 1.955, 25.711], [3.914, 1.975, 27.131], [3.908, 3.945, 17.266], [5.855, 3.931, 18.656], [5.905, 5.909, 20.082], [3.914, 5.893, 21.479], [3.914, 3.918, 22.882], [5.886, 3.927, 24.303], [5.877, 5.882, 25.764], [3.909, 5.866, 27.136], [0.004, 7.813, 28.535], [1.932, 0.012, 29.905], [1.958, 1.933, 31.27], [0.029, 1.951, 32.683], [0.009, 3.941, 28.485], [1.981, 3.903, 29.906], [1.932, 5.903, 31.303], [0.005, 5.885, 32.706], [3.915, 7.809, 28.541], [5.905, 7.825, 29.884], [5.878, 1.929, 31.274], [3.888, 1.942, 32.683], [3.908, 3.945, 28.492], [5.855, 3.931, 29.882], [5.905, 5.909, 31.309], [3.914, 5.893, 32.706]]}, "superlattice_after_relaxing": {"cell_A": [[7.836, 0.0, 0.0], [0.0, 7.836, 0.0], [0.0, 0.0, 33.419]], "symbols": ["Ge", "Si", "Ge", "Ge", "Ge", "Ge", "Si", "Ge", "Si", "Si", "Si", "Ge", "Si", "Ge", "Ge", "Ge", "Ge", "Si", "Si", "Si", "Ge", "Ge", "Ge", "Si", "Si", "Si", "Ge", "Si", "Si", "Ge", "Si", "Si", "Ge", "Si", "Ge", "Ge", "Si", "Si", "Si", "Ge", "Ge", "Si", "Si", "Si", "Si", "Si", "Ge", "Si", "Si", "Si", "Si", "Ge", "Ge", "Si", "Ge", "Ge", "Ge", "Ge", "Ge", "Si", "Ge", "Ge", "Ge", "Si", "Ge", "Si", "Ge", "Ge", "Ge", "Ge", "Ge", "Ge", "Si", "Ge", "Ge", "Ge", "Ge", "Ge", "Ge", "Si", "Si", "Si", "Si", "Ge", "Ge", "Ge", "Ge", "Si", "Ge", "Si", "Ge", "Ge", "Si", "Ge", "Ge", "Ge"], "positions_A": [[0.003, 7.816, 0.709], [1.959, 7.812, 2.099], [1.977, 1.979, 3.42], [7.802, 1.994, 4.815], [7.835, -0.001, 6.218], [1.979, 0.031, 7.627], [1.991, 1.979, 9.009], [0.031, 1.992, 10.393], [0.004, 3.935, 0.685], [1.964, 3.943, 2.024], [1.984, 5.858, 3.414], [0.031, 5.843, 4.81], [-0.001, 3.919, 6.218], [1.976, 3.887, 7.566], [1.99, 5.858, 9.009], [7.804, 5.844, 10.392], [3.914, 0.008, 0.728], [5.877, 0.027, 2.09], [5.858, 1.979, 3.41], [3.948, 1.991, 4.792], [3.919, 0.001, 6.149], [5.857, 7.805, 7.628], [5.847, 1.978, 9.01], [3.89, 1.995, 10.389], [3.914, 3.909, 0.681], [5.872, 3.891, 2.015], [5.853, 5.858, 3.413], [3.891, 5.845, 4.796], [3.919, 3.917, 6.153], [5.861, 3.949, 7.567], [5.845, 5.857, 9.009], [3.946, 5.841, 10.389], [-0.001, 7.836, 11.808], [1.985, 7.806, 13.147], [1.995, 1.961, 14.486], [7.81, 1.928, 15.866], [-0.001, 3.918, 11.811], [1.971, 3.948, 13.121], [1.993, 5.876, 14.495], [0.031, 5.91, 15.877], [3.919, -0.001, 11.734], [5.851, 0.028, 13.15], [5.841, 1.96, 14.496], [3.941, 1.98, 15.889], [3.919, 3.919, 11.763], [5.865, 3.89, 13.125], [5.844, 5.876, 14.495], [3.891, 5.856, 15.89], [0.005, 7.843, 17.295], [1.938, 0.029, 18.654], [1.963, 1.931, 20.04], [0.029, 1.949, 21.446], [0.032, 7.805, 22.886], [1.957, 7.822, 24.308], [1.954, 1.926, 25.689], [0.006, 1.918, 27.14], [0.003, 3.912, 17.263], [1.99, 3.887, 18.66], [1.936, 5.905, 20.044], [0.008, 5.887, 21.457], [0.004, 3.948, 22.847], [1.949, 3.933, 24.308], [1.958, 5.912, 25.746], [0.009, 5.916, 27.145], [3.914, 7.836, 17.267], [5.899, 7.829, 18.632], [5.873, 1.925, 20.038], [3.889, 1.939, 21.456], [3.886, 7.832, 22.915], [5.878, 7.824, 24.302], [5.882, 1.953, 25.715], [3.911, 1.971, 27.139], [3.916, 3.919, 17.235], [5.847, 3.928, 18.649], [5.901, 5.915, 20.064], [3.911, 5.895, 21.465], [3.914, 3.921, 22.878], [5.888, 3.93, 24.303], [5.877, 5.884, 25.772], [3.908, 5.869, 27.146], [0.005, 7.812, 28.553], [1.928, 0.008, 29.932], [1.955, 1.938, 31.282], [0.032, 1.98, 32.705], [0.012, 3.943, 28.489], [1.98, 3.907, 29.917], [1.93, 5.898, 31.338], [-0.006, 5.855, 32.744], [3.914, 7.808, 28.563], [5.908, 7.824, 29.909], [5.88, 1.94, 31.287], [3.885, 1.967, 32.694], [3.906, 3.947, 28.498], [5.855, 3.93, 29.881], [5.908, 5.896, 31.323], [3.925, 5.866, 32.734]]}, "run_times": ["r²SCAN+rVV10 relaxation of a strained layer in VASP, 2 runs (32 atoms): 937 to 1,184 s each on 16 vCPUs (AMD EPYC).", "r²SCAN and HSE06 levels of a strained layer in VASP, 2 runs (32 atoms): 923 to 2,267 s each on 16 vCPUs (AMD EPYC, Intel Xeon).", "r²SCAN levels of a strained layer, without and with spin–orbit coupling, in VASP, 2 runs (32 atoms): 773 to 814 s each on 16 vCPUs (AMD EPYC, Intel Xeon).", "r²SCAN relaxation of the superlattice in VASP (96 atoms): 565 s on 60 vCPUs (Intel Xeon)."]}